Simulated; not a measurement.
{"formula": "LaNiF5", "space_group": "C2/c", "property": "lattice thermal conductivity", "of": {"temperature_K": 300}, "method": {"name": "the phonons' Boltzmann equation with three-phonon, four-phonon and isotope scattering but none by spins, and wave-like tunnelling between branches, on forces from r²SCAN+U", "program": "The DFT code, phono3py 4.13 and FourPhonon 1.3, with our own scripts for the force constants", "known_error": "In our tests near 300 K, some in PBEsol, crystals that were too anharmonic for this method or had imaginary modes came out at 0.3 to 4 times the measured value."}, "notes": ["The crystal is taken as perfectly ordered, and any mixing of its elements on one kind of site, as in a solid solution, would usually lower the conductivity, and greatly if their masses differ widely.", "The forces are those of the antiferromagnetic state that was calculated, at 0 K. Heat that the spins carry is left out, and so is their scattering of phonons. That scattering would lower the lattice's part, above all where the spins are disordered. In our test at 300 K, MnF₂, MnO and MnTe, and NiO and Fe₂O₃ with a U, came out at 0.7 to 1.4 times their measured conductivities, but Cr₂O₃ at 3.4 times.", "An element's sites are numbered in the order in which the structure lists them.", "Wavevectors q are in the reciprocal axes of the conventional cell.", "The remaining notes are on the crystal's structure and ground state.", "In our tests on five chlorides and bromides, the gap in r²SCAN with a U was up to 1.5 eV too narrow. We have tested no fluoride, whose gap may be several eV too narrow.", "r²SCAN+U can choose the wrong magnetic order, or give one to a crystal that really has none."], "caution": "Some of these results are doubtful; see the notes after them.", "values": {"conductivity_W_per_m_K": null}, "structure": {"cell": {"a": 9.32, "b": 6.682, "c": 7.938, "beta": 115.23}, "sites": [["La", "4e", 0, 0.442, 0.25], ["Ni", "4a", 0, 0, 0], ["F", "4e", 0, 0.0798, 0.25], ["F", "8f", 0.0108, 0.3007, 0.9694], ["F", "8f", 0.2315, 0.022, 0.6181]], "relaxed_in": "r²SCAN+U (U = 2.4 eV on Ni)", "starting_structure": "a calculated one from the Alexandria database"}, "ground_state": {"method": "r²SCAN+U", "program": "dft", "energy_above_hull_meV_per_atom": 108, "magnetic_order": "antiferromagnetic"}, "notes_on_the_results": {"notes": ["The conductivity isn't settled, since at 300 K the calculated widths of its phonons are on average 9.3% of their frequencies, and we trust this perturbation theory only up to 8%. Without four-phonon scattering, whose calculated rates are unsure once they are so high, the mean width would be 5.8%. The fitted force constants give no imaginary phonon.", "The solution itself came to 1.36 W/(m K), as a mean over directions. That and the figures below may be far off, and count as no values. In our tests, crystals that were too anharmonic mostly came out at 0.4 to 0.9 times their measured conductivities, but CuI at 4 times. The force constants were fitted to the forces in 100 randomly displaced supercells, with Born charges found by perturbation theory with PBEsol+U, on the crystal as relaxed in that, with a U of 6.2 eV on Ni.", "By direction, the solution came to 1.72 W/(m K) along a, 0.97 along b and 1.31 along c, and its principal values are 0.97, 1.31 and 1.79. The lowest lies along b.", "The heat capacity is 2.28 MJ/(m³ K). In displacements as large as classical thermal motion's, the cubic forces are 21% of the harmonic ones. The strongest bonds set that figure, which says little of a loosely held atom. Over all the modes, most of which carry little heat, the phonons' widths are on average 9.3% of their frequencies, and would be 5.8% without four-phonon scattering. Four-phonon collisions make 30% of the scattering of those that carry the heat.", "Half of the heat is carried by phonons below 90 cm⁻¹, and nine tenths below 393, in a spectrum that reaches 590. Half is carried by free paths of over 1.2 nm, in modes that hold 6.4% of the heat capacity. Half is carried by phonons that are faster than 2.4 km/s, and half by those that live longer than 0.58 ps. These medians follow whichever modes still carry the heat, so more scattering can raise them.", "By frequency, in steps of 50 cm⁻¹ from zero, the shares of the heat are 29, 25, 12, 8, 4, 7, 3, 3, 4 and 3%, with 2% above 500. By branch, counted from the lowest at each wavevector, the first 6 carry 12, 15, 6, 9, 4 and 3%, and the other 36 together 51%.", "These are the 8 modes with the largest shares of the heat on this mesh of 630 wavevectors, each with its number of equivalent wavevectors, its frequency, speed and lifetime, and their joint share: branch 2 at q = (0, 0, 1/7), ×2, 23 cm⁻¹, 6.9 km/s, 4.8 ps, 2.9%; branch 2 at q = (0, 1/9, 1/7), ×4, 24 cm⁻¹, 6.4 km/s, 2.5 ps, 2.2%; branch 2 at q = (0, 1/9, 0), ×2, 15 cm⁻¹, 2.8 km/s, 20 ps, 1.6%; branch 4 at q = (1/5, 0, −1/7), ×2, 41 cm⁻¹, 6.4 km/s, 2.3 ps, 1.4%; branch 1 at q = (1/5, 1/9, −1/7), ×4, 23 cm⁻¹, 2.5 km/s, 6.4 ps, 0.9%; branch 4 at q = (0, 0, 1/7), ×2, 34 cm⁻¹, 5.1 km/s, 2.6 ps, 0.9%; branch 1 at q = (1/5, 0, −2/7), ×2, 24 cm⁻¹, 5.5 km/s, 2.6 ps, 0.8%; branch 1 at q = (1/5, 1/9, −2/7), ×4, 24 cm⁻¹, 4.9 km/s, 1.5 ps, 0.7%. The modes nearest Γ also stand for the longer waves that the mesh misses, so their shares, and those of the lowest frequencies, depend on the mesh. The four-phonon rates are sampled at random, so the lifetime and share of a mode that is scattered mostly that way can be far off.", "It would be 46% higher without four-phonon scattering, the same with one isotope of each element, and 1% lower by relaxation times, which treat every collision as resisting the flow. Tunnelling between modes gives 38% of it, or 0.52 W/(m K), which is left out of the shares of the heat above. Our own correction for the longest sound waves, which phono3py's mesh samples poorly, gives 4% of the conductivity. In grains of 100 nm, whose walls scatter every phonon, it is 1.32 W/(m K), or 97% as much. That includes 0.52 W/(m K) of tunnelling, which was calculated again with the walls' scattering added to the modes' widths. Of the heat in those grains, tunnelling aside, half is carried below 95 cm⁻¹ and nine tenths below 399, and the lowest three branches carry 31%. With tunnelling, the conductivity within such a grain is 1.67 W/(m K) along a, 0.94 along b and 1.29 along c. Tunnelling isn't calculated again for the mean values without four-phonon scattering and with one isotope of each element, but is held at 0.52 W/(m K).", "By the fitted force constants, the lowest optical mode at Γ is 26 cm⁻¹, with 100% of its kinetic energy on F (53% on F3 and 43% on F2); and the lowest mode of the waves that double the cell, at the zone-boundary point q = (1, 0, 0), is 27 cm⁻¹, moving the atoms mostly along c, with 56% of its kinetic energy on La, 25% on F (13% on F2) and 19% on Ni. Under 40 cm⁻¹ the fit can be off by tens of cm⁻¹, and can hide a weak instability. A mode can be low because its atoms are heavy, so these shares needn't show which atom is held most loosely.", "At 300 K its phonons are strongly damped. Heat then also shifts their frequencies, which is left out, and can change the value by a third or more.", "A separate calculation of its harmonic spectrum, by frozen waves, found no imaginary mode at its own wavevectors."]}, "run_times": {"this_property": ["Drawing of randomly displaced supercells: 2 s on 4 vCPUs (AMD EPYC).", "r²SCAN+U single point, 102 runs (spin-polarised): from 13 s (42 atoms, 2×2×2 k-mesh) to 56 s (70 atoms, 2×2×2 k-mesh) on 16 vCPUs (AMD EPYC), summing to 49 min.", "r²SCAN+U single point, 2 runs (42 atoms, 4 k-points, spin-polarised): 23 to 24 s each on 4 vCPUs (AMD EPYC).", "PBEsol+U single point (14 atoms, 48 k-points, spin-polarised): 16 s on 4 vCPUs (AMD EPYC).", "PBEsol+U single point (14 atoms, 192 k-points, spin-polarised): 18 s on 16 vCPUs (AMD EPYC).", "PBEsol+U relaxation (14 atoms, 48 k-points, spin-polarised, 6 steps): 12 s on 16 vCPUs (AMD EPYC).", "PBEsol+U single point with band energies, 2 runs (14 atoms, 192 k-points, spin-polarised): 24 s (bands at 93 k-points) and 25 s (bands at 182 k-points) on 16 vCPUs (AMD EPYC).", "PBEsol+U DFPT permittivity and Born charges with their ground state (14 atoms, 48 k-points, further k-points of its own for the field's response, spin-polarised): 39 s on 16 vCPUs (AMD EPYC).", "phono3py and FourPhonon, phonon Boltzmann transport with three-phonon scattering and randomly sampled four-phonon processes, after a fit of force constants to given forces (14 atoms, 630 three-phonon q-points): 10 min on 16 vCPUs (AMD EPYC).", "Together these used 16 vCPU-hours."]}}